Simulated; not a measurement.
{"formula": "ScHfRh4Si2", "space_group": "Amm2", "property": "electric field gradients and quadrupole couplings", "method": {"name": "r²SCAN", "program": "dft", "known_error": "In our tests on 74 crystals, 83 quadrupole couplings of various elements lay typically 10% from the measured ones, and within 25% four times in five, though small ones can be far off."}, "notes": ["The gradients are for atoms at rest. Vzz is the tensor's principal value of largest size. A coupling is the size of eQVzz/h, for the isotope's tabulated quadrupole moment Q (Stone, IAEA, INDC(NDS)-0833, 2021). A site's number counts its element's sites in the structure's order.", "Spin–orbit coupling is left out, which can move the gradients at and beside Hf. In our tests it moved some heavy elements' by next to nothing, and Bi's in Bi₂Se₃ by over half."], "caution": "Some of these results are doubtful; see the notes after them.", "values": {"sites": {"Sc": {"Vzz_1e21_V_per_m2": -1.89, "asymmetry": 0.49, "Vzz_axis": "along a", "isotope": "45Sc", "quadrupole_coupling_size_MHz": 10.1, "highest_NQR_line_MHz": 2.1}, "Hf": {"Vzz_1e21_V_per_m2": 10.9, "asymmetry": 0.91, "isotope": "177Hf", "quadrupole_coupling_size_MHz": 889, "highest_NQR_line_MHz": 173}, "Rh1": {"Vzz_1e21_V_per_m2": 6.59, "asymmetry": 0.12}, "Rh2": {"Vzz_1e21_V_per_m2": 6.45, "asymmetry": 0.36}, "Si1": {"Vzz_1e21_V_per_m2": 3.14, "asymmetry": 0.56}, "Si2": {"Vzz_1e21_V_per_m2": 2.45, "asymmetry": 0.76}}}, "structure": {"cell": {"a": 7.181, "b": 3.132, "c": 10.677}, "sites": [["Sc", "2a", 0, 0, 0], ["Hf", "2b", 0.5, 0, 0.061], ["Rh", "4c", 0.2065, 0, 0.666], ["Rh", "4c", 0.2967, 0, 0.3937], ["Si", "2a", 0, 0, 0.274], ["Si", "2b", 0.5, 0, 0.7871]], "relaxed_in": "r²SCAN", "starting_structure": "a calculated one from the Open Quantum Materials Database"}, "ground_state": {"method": "r²SCAN", "program": "dft", "energy_above_hull_meV_per_atom": 48, "magnetic_order": "none"}, "notes_on_the_results": {"notes": ["At Hf, Rh1, Rh2, Si1 and Si2, a coarser mesh of k-points may change the gradient by up to a quarter, or by 0.04 × 10²¹ V/m² where it is small.", "Where the asymmetry is near 1, Vzz's sign and axis say little."]}, "run_times": {"this_property": ["r²SCAN single point with electric field gradients, 2 runs (8 atoms): 30 s (1,600 k-points) and 43 s (3,456 k-points) on 16 vCPUs (AMD EPYC)."]}}